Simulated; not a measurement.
{"formula": "Eu3BiHf4O14", "space_group": "R-3m", "property": "magnetic ground state among collinear orders", "method": {"name": "r²SCAN", "program": "dft", "known_error": "On compounds whose moments are Eu's in our tests, it told rightly whether a magnet has a net moment or is an antiferromagnet in 40 of 65, gave a net moment to 25 of the 51 antiferromagnets, and gave moments to all 6 that have no magnetic order. Its competing phases and elements may have used any of our builds. Put on one zero, their energies agreed within 0.13 meV per atom in nine of ten, but about one magnetic run in fifty ended in another state."}, "notes": ["The moments are spins alone, and a site's is that within a sphere whose radius is about 0.4 of its atom's shortest bond.", "A label such as O1 counts that element's sites, in the structure's order.", "The values with spin–orbit coupling rest on a further run, with no atom moved and the spins started along c. All the others leave it out.", "r²SCAN puts Eu's filled 4f levels too high, which narrows the gap of a compound of divalent Eu or closes it, and its volume can be 5% too small. It also binds trivalent Eu too weakly, by about 0.6 eV for each Eu atom beyond its usual error, in our test against measurement.", "Beside the open 4f shell of trivalent Ce, Eu or Yb, the gap in r²SCAN usually opens at the 4f levels, and was 4 to 8 times too narrow in our tests on five oxides."], "caution": "Some of these results are doubtful; see the notes after them.", "structure": {"cell": {"a": 7.504, "c": 18.299}, "sites": [["Eu", "9d", 0.5, 0, 0.5], ["Bi", "3a", 0, 0, 0], ["Hf", "3b", 0, 0, 0.5], ["Hf", "9e", 0.5, 0, 0], ["O", "6c", 0, 0, 0.1269], ["O", "18h", 0.1386, 0.8614, 0.6948], ["O", "18h", 0.1397, 0.8603, 0.445]], "relaxed_in": "r²SCAN", "starting_structure": "a guess, made by putting other elements into another crystal's structure, and relaxing or resizing it with learned potentials"}, "values": {"magnetic_order": "ferromagnetic", "kind_of_order_is_decided_in_this_method": false, "net_moment_μB_per_formula_unit": 18.0, "magnetisation_T": 0.71, "site_moments_μB": {"Eu": 5.99, "O1": -0.1, "O3": -0.04}, "with_spin_orbit": {"sizes_of_spin_moments_μB": {"Eu": 5.96}, "net_spin_moment_μB_per_formula_unit": 17.93}, "without_it_on_the_same_k_points": {"sizes_of_spin_moments_μB": {"Eu": 5.99}, "net_spin_moment_μB_per_formula_unit": 18.0}, "list_of_orders": [{"order": "parallel spins", "energy_meV_per_magnetic_atom": 0}, {"order": "spins opposed in none of the Eu–Eu pairs at 3.75 Å, all at 6.47 Å and none at 6.50 Å", "energy_meV_per_magnetic_atom": 0.5}, {"order": "spins opposed in 2/3 of the Eu–Eu pairs at 3.75 Å, 2/3 at 6.47 Å and 2/3 at 6.50 Å", "energy_meV_per_magnetic_atom": 4.6}, {"order": "spins opposed in 2/3 of the Eu–Eu pairs at 3.75 Å, 1/3 at 6.47 Å and 2/3 at 6.50 Å", "energy_meV_per_magnetic_atom": 4.8}]}, "ground_state": {"method": "r²SCAN", "program": "dft", "energy_above_hull_meV_per_atom": 13}, "notes_on_the_results": {"notes": ["By their coarse meshes of k-points, the list's energies can be several meV off.", "Its Eu has a moment of about 6 μB, which marks it as trivalent, or nearly so. The real trivalent ion has no moment in its ground state, since its orbital moment, which is left out here, cancels its spin. r²SCAN also puts its one empty majority-spin 4f level at or just above the Fermi level, which closes any real gap or makes it far too narrow.", "The magnetic order is undecided, since the lowest states are too close to rank with confidence. One of them has opposed spins and no net moment, and the values are for another.", "This is the lowest state found from six collinear starts. The list's distances and energies, per Eu, are from rougher runs with fewer k-points, on the structure relaxed from parallel spins. With the full k-points, and relaxed only where that promised a gain, the best other state lies 0.5 meV per Eu higher. The gap depends on the order: in r²SCAN and on the same k-points, another state, with opposed spins and no net moment, has a gap that is 0.09 eV wider. The list leaves out further states, from +4.8 up."]}}